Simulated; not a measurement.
{"formula": "Ba2HfTiO6", "space_group": "P4mm", "property": "Raman spectrum", "method": {"name": "harmonic modes at Γ, from force constants, Born charges and Raman tensors by perturbation theory in r²SCAN, with Placzek's formula for a powder's areas at 532 nm and 300 K, off resonance", "program": "The DFT code, with our own scripts for the modes, their symmetries and their areas", "known_error": "In our tests on 40 insulators, half of 110 measured Raman lines were met within 1.4%, and nine in ten within 7%; the line of largest area was the one that is measured strongest in 8 of 10 crystals (whose spectra we took from memory), and no efficiency was set against a measured one."}, "notes": ["Strongest means of largest area. Widths aren't calculated, and a narrow line may stand taller.", "Only a few kinds of bond are examined in naming a mode's motion, so it may also stretch others.", "Polar modes are given at their transverse frequencies, with only the Raman area that is scattered within about 15 cm⁻¹ of those. Their longitudinal and oblique waves scatter at other frequencies, and are left out of the lines, the total and the shares.", "Stability away from Γ wasn't calculated.", "The values leave out spin–orbit coupling.", "The remaining notes are on the crystal's structure and ground state.", "The gap in r²SCAN is typically 20 to 30% too narrow, by our tests."], "caution": "Some of these results are doubtful; see the notes after them.", "values": {"lines_allowed_by_symmetry": 18, "strongest_line_cm-1": 572, "strongest_line_percent_of_area": 33, "strongest_line_efficiency_1e-9_per_cm_per_sr": 270, "total_efficiency_1e-9_per_cm_per_sr": 820, "lines": [{"frequency_cm-1": 93, "symmetry": "B1", "area_percent_of_strongest": "<1", "kinetic_energy_and_motion": "Ba 100%"}, {"frequency_cm-1": 97, "symmetry": "E", "area_percent_of_strongest": 13, "kinetic_energy_and_motion": "Ba 85%"}, {"frequency_cm-1": 128, "symmetry": "A1", "area_percent_of_strongest": 2, "kinetic_energy_and_motion": "Ba 50%, Hf 42%"}, {"frequency_cm-1": 141, "symmetry": "E", "area_percent_of_strongest": 2, "kinetic_energy_and_motion": "Ba 60%, Hf 20%"}, {"frequency_cm-1": 161, "symmetry": "A1", "area_percent_of_strongest": 4, "kinetic_energy_and_motion": "O 43%, Ti 28%, Hf 25%; shifts TiO₅ groups"}, {"frequency_cm-1": 173, "symmetry": "E", "area_percent_of_strongest": 78, "kinetic_energy_and_motion": "O 72%, Hf 23%"}, {"frequency_cm-1": 240, "symmetry": "E", "area_percent_of_strongest": 2, "kinetic_energy_and_motion": "O 66%, Ti 24%"}, {"frequency_cm-1": 253, "symmetry": "B2", "area_percent_of_strongest": 2, "kinetic_energy_and_motion": "O 100%; bends TiO₅ groups"}, {"frequency_cm-1": 260, "symmetry": "E", "area_percent_of_strongest": 15, "kinetic_energy_and_motion": "O 99%"}, {"frequency_cm-1": 317, "symmetry": "E", "area_percent_of_strongest": 5, "kinetic_energy_and_motion": "O 95%"}, {"frequency_cm-1": 332, "symmetry": "A1", "area_percent_of_strongest": 19, "kinetic_energy_and_motion": "Ti 51%, O 47%; bends TiO₅ groups"}, {"frequency_cm-1": 390, "symmetry": "E", "area_percent_of_strongest": 23, "kinetic_energy_and_motion": "Ti 49%, O 40%"}, {"frequency_cm-1": 452, "symmetry": "B1", "area_percent_of_strongest": "<1", "kinetic_energy_and_motion": "O 100%; bends TiO₅ groups"}, {"frequency_cm-1": 491, "symmetry": "E", "area_percent_of_strongest": 8, "kinetic_energy_and_motion": "O 99%; bends TiO₅ groups"}, {"frequency_cm-1": 500, "symmetry": "B2", "area_percent_of_strongest": 3, "kinetic_energy_and_motion": "O 100%; stretches Ti–O antisymmetrically"}, {"frequency_cm-1": 506, "symmetry": "A1", "area_percent_of_strongest": 8, "kinetic_energy_and_motion": "O 97%; stretches Hf–O"}, {"frequency_cm-1": 572, "symmetry": "A1", "area_percent_of_strongest": 100, "kinetic_energy_and_motion": "O 90%; stretches Ti–O antisymmetrically"}, {"frequency_cm-1": 761, "symmetry": "A1", "area_percent_of_strongest": 20, "kinetic_energy_and_motion": "O 100%; stretches Ti–O symmetrically"}], "optical_modes_by_where_symmetry_allows_them": {"Raman": "2B1 + 2B2", "Raman and infrared": "6A1 + 8E", "neither Raman nor infrared": "A2"}, "mean_electronic_permittivity": 4.77}, "structure": {"cell": {"a": 5.75, "c": 4.173}, "sites": [["Ba", "2c", 0.5, 0, 0], ["Hf", "1a", 0, 0, 0.4912], ["Ti", "1b", 0.5, 0.5, 0.529], ["O", "1a", 0, 0, 0.9874], ["O", "1b", 0.5, 0.5, 0.9613], ["O", "4d", 0.257, 0.257, 0.4826]], "relaxed_in": "r²SCAN", "starting_structure": "a calculated one, made by putting other elements into a structure from the Materials Project or the Crystallography Open Database and relaxing it with the learned potential PET-OMat"}, "ground_state": {"method": "r²SCAN", "program": "dft", "energy_above_hull_meV_per_atom": 2, "magnetic_order": "none"}, "notes_on_the_results": {"notes": ["The line at 173 cm⁻¹ is 78% as strong as the strongest, so the calculation's error could make them change places.", "In the vibration at 572 cm⁻¹, with the largest move of an atom taken as 0.1 Å, the first-order changes of length include −0.01 to +0.12 Å for Ti–O (1.80 to 1.99 Å long, and changing most at 1.80) and −0.02 to +0.02 Å for Hf–O (2.07 to 2.10 Å long).", "For the three strongest lines, the sites with at least 15% of the kinetic energy are: O2 (81%) in the A1 line at 572 cm⁻¹; O3 (51%) and Hf (23%) in the E line at 173 cm⁻¹; Ti (49%), O2 (21%) and O1 (16%) in the E line at 390 cm⁻¹. An element's sites are numbered in the structure's order.", "With a least direct gap of only 2.98 eV in r²SCAN, the Raman strengths are rough, and in our test a gap of 1.2 eV gave ZnO the wrong strongest line. They grow fast as a gap narrows, so any error in the gap shows in them, and a laser of 2.33 eV that is near the real gap, or above it, gives other strengths, by resonance."]}, "run_times": {"this_property": ["r²SCAN DFPT Γ-point phonons, permittivity and Born charges with their ground state (10 atoms, 175 k-points, further k-points of its own for the field's response): 68 s on 4 vCPUs (AMD EPYC 9R45).", "r²SCAN DFPT Raman tensors and χ⁽²⁾ with their ground state (10 atoms, 96 k-points, further k-points of its own for the field's response): 45 s on 16 vCPUs (AMD EPYC).", "Together these used 17 vCPU-minutes."]}}